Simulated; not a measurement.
{"formula": "ZnAlBS4", "space_group": "I-4", "property": "orbital make-up of the electronic states", "method": {"name": "r²SCAN, with Löwdin's projections of the states", "program": "our DFT code", "known_error": "In our tests on 61 crystals, our DFT code and VASP agreed within 0.05 eV on a centre and 1 point on a share nine times in ten, but another choice of orbitals often changes a share by 10 to 60% of itself, and typically moves a centre by 0.1 eV, or by 0.3 for an early metal's d and 0.7 for a metal's p."}, "notes": ["Our DFT code projects the states on free atoms' orbitals, made orthogonal by Löwdin's method, and our own script averages over energy, so counts and shares are approximate.", "A shell's centre is the mean energy of the middle 80% of its filled states, over all its element's atoms, and its marks are the means around their 10% and 90% points. Its count includes its share of the bonds, so a formally empty shell has one too.", "In our tests against measurement (in arXiv:1505.05245 and arXiv:2007.11150), r²SCAN put the d states of Zn and Cd 1.6 to 3.2 eV too high.", "Energies are from the valence-band top, and states are counted down to −17 eV. A shell may have gaps between its marks, so its centre is a mean and needn't be a level. Weight in a distant band can pull a mark far out, and the centre too.", "The shares of the highest filled and the lowest empty state are means over any states that are degenerate with them. Those within 0.3 eV can differ, since a flatter band nearby can outweigh that state.", "The remaining notes are on the crystal's structure and ground state.", "The gap in r²SCAN is typically 20 to 30% too narrow, by our tests."], "caution": "Some of these results are doubtful; see the notes after them.", "structure": {"cell": {"a": 5.352, "c": 9.155}, "sites": [["Zn", "2a", 0, 0, 0], ["Al", "2b", 0, 0, 0.5], ["B", "2c", 0, 0.5, 0.25], ["S", "8g", 0.213, 0.2765, 0.36]], "relaxed_in": "r²SCAN", "starting_structure": "a calculated one, made by putting other elements into a structure from the Materials Project or the Crystallography Open Database and relaxing it with the learned potential PET-OMat"}, "values": {"filled_shells": {"Zn 3d": {"electrons_per_atom": 10.0, "centre_eV": -6.09, "lower_mark_eV": -6.5, "upper_mark_eV": -5.1}, "Al 3p": {"electrons_per_atom": 1.6, "centre_eV": null, "lower_mark_eV": null, "upper_mark_eV": -1.5}, "B 2p": {"electrons_per_atom": 2.3, "centre_eV": null, "lower_mark_eV": null, "upper_mark_eV": -2.5}, "S 3p": {"electrons_per_atom": 4.7, "centre_eV": -2.59, "lower_mark_eV": -6.1, "upper_mark_eV": -0.4}}, "shares_within_0.3_eV_of_the_valence_band_top_percent": {"S 3p": 94, "Zn 3d": 1, "Al 3p": 1, "the rest": 3}, "shares_within_0.3_eV_of_the_conduction_band_bottom_percent": {"Al 3p": 31, "S 3p": 15, "B 2p": 9, "the rest": 45}, "shares_of_the_highest_filled_state_percent": {"S 3p": 94, "Al 3p": 1, "Zn 3d": 1, "the rest": 3}, "shares_of_the_lowest_empty_state_percent": {"Al 3p": 34, "B 2p": 14, "S 3p": 9, "the rest": 43}}, "ground_state": {"method": "r²SCAN", "program": "our DFT code", "energy_above_hull_meV_per_atom": 28, "magnetic_order": "none"}, "notes_on_the_results": {"notes": ["Part of Al 3p lies far down, among the s bands, which pull its lower mark down to −13.5 eV, and can pull its centre too, which comes out at −6.26 eV, so neither is given as a value.", "Part of B 2p lies far down, among the s bands, which pull its lower mark down to −12.8 eV, and can pull its centre too, which comes out at −6.58 eV, so neither is given as a value.", "The rest of the states lies in shells that aren't named, such as most elements' outer s, or in no orbital, as between the atoms. At the conduction-band bottom it is so large that the named shells are a poor description. Most metals' empty p shells aren't projected on, so their neighbours' counts and shares take in part of that weight."]}, "run_times": {"this_property": ["Our DFT code, r²SCAN single point with density of states (7 atoms, 6×6×6 k-mesh, 12×12×12 k-mesh for the density of states): 14 s on 16 vCPUs (AMD EPYC)."]}}